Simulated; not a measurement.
{"formula": "Be2Si2AsP3", "space_group": "C2", "property": "point defect", "of": {"defect": "Nb on Si's site"}, "method": {"name": "DD-RSH-CAM supercell at one k-point, with the atoms held where r²SCAN left them after a search in PBEsol, and corrected for its size", "program": "VASP 6.6.1, with our DFT code for the band gap and the permittivities, and pydefect 0.10.1 for the correction", "known_error": "Seventeen donors' levels were 0.19 eV from measured ones on average, but the six deeper than 0.1 eV were 0.4 off and the worst 1.7."}, "notes": ["Charges from +1 to −3 were calculated, in a supercell of 48 atoms whose images lie 9.7 Å apart. There, at one mean-value k-point, away from Γ, VASP relaxed 20 defect structures with PBEsol, and then, with r²SCAN, the best at each charge that the defect held. A relaxation stops, often at its first step in the second functional, once it is predicted to gain under 4 meV more in the first or 8 meV in the second, and that gain is counted. One that runs out of steps may have up to 50 meV left. The size correction (after Kumagai and Oba) uses a static permittivity of 9.9 to 10.3 by axis.", "VASP then ran DD-RSH-CAM on three of the defect's structures and on the perfect cell, with the atoms held. Those are the states that were stable in r²SCAN or might become so, with any other spin that lay lowest in PBEsol but that neither of the two could hold, and the hybrid hasn't tested any other charge. The valence-band top is the perfect cell's highest level, moved by r²SCAN's step from its k-point to the true top, and the gap of 1.7 eV is DD-RSH-CAM's by our DFT code. DD-RSH-CAM's share of exact exchange falls from 100% at short range to 11% at long range, which is the inverse of the crystal's electronic permittivity, and is half way between at 0.4 Å.", "Where Nb has a partly filled d or f shell, its levels are less sure, since its structures and spins come from semilocal functionals, and a hybrid too can misplace such a shell.", "Each charge's spin was chosen at a k-point that splits degenerate levels, and in PBEsol unless another came close there, so a higher one may be the true one. Only the nearest neighbours are listed, so longer bonds may be left out.", "The remaining notes are on the crystal's structure and ground state.", "The gap in r²SCAN is typically 20 to 30% too narrow, by our tests."], "values": {"host_band_gap_eV": 1.75, "stable_charges": [1, 0, -1], "transition_levels": [{"charges": "+1/0", "above_valence_band_eV": 0.49, "below_conduction_band_eV": 1.26}, {"charges": "0/-1", "above_valence_band_eV": 1.37, "below_conduction_band_eV": 0.38}]}, "structure": {"cell": {"a": 11.519, "b": 5.168, "c": 5.174, "beta": 116.53}, "sites": [["Be", "4c", 0.128, 0, 0.8702], ["Si", "4c", 0.1268, 0.4867, 0.3824], ["As", "2a", 0, 0.761, 0], ["P", "2b", 0, 0.2283, 0.5], ["P", "4c", 0.25, 0.2424, 0.2379]], "relaxed_in": "r²SCAN", "starting_structure": "a calculated one from the Open Quantum Materials Database"}, "ground_state": {"method": "r²SCAN", "program": "our DFT code", "energy_above_hull_meV_per_atom": 4, "magnetic_order": "none"}, "notes_on_the_results": {"notes": ["As the Fermi level rises through the gap, the defect's charge goes from +1 to 0, then −1. (+1/0) lies 0.49 eV above the valence-band top and 1.26 eV below the conduction-band bottom. (0/−1) lies 1.37 eV above the valence-band top and 0.38 eV below the conduction-band bottom.", "Counting from the valence-band top, the study from r²SCAN's energies, in HSE06's gap of 1.7 eV, has (+1/0) at 0.64 eV; (0/−1) at 1.46 eV. That puts (+1/0) 1.04 eV and (0/−1) 0.23 eV below HSE06's conduction-band bottom.", "At a charge of +1, it has 3 P at 2.40 Å and 1 As at 2.48 Å, where Si had 3 P at 2.26 Å and 1 As at 2.34 Å. At a charge of 0, with one unpaired electron and 82% of the atoms' spin on one Nb, it has 3 P at 2.41 Å and 1 As at 2.48 Å, where Si had 3 P at 2.26 Å and 1 As at 2.34 Å. At a charge of −1, with two unpaired electrons and 84% of the atoms' spin on one Nb, it has 3 P at 2.43 Å and 1 As at 2.50 Å, where Si had 3 P at 2.26 Å and 1 As at 2.34 Å."]}, "run_times": {"this_property": ["Our DFT code, r²SCAN DFPT permittivity and Born charges with their ground state (8 atoms, 144 k-points, 9×9×9 k-mesh for the density and further k-points of its own for the field's response): 37 s on 16 vCPUs (AMD EPYC).", "Our DFT code, RPA@r²SCAN dielectric matrix at one q-point with its ground state (8 atoms, 6 k-points, 1,237 empty bands, 150 eV screening cutoff): 20 s on 16 vCPUs (AMD EPYC).", "Our DFT code, DD-RSH-CAM single point (8 atoms, 128 k-points): 59 s on 16 vCPUs (AMD EPYC).", "Our DFT code, DD-RSH-CAM's screened stand-in single point with band energies (8 atoms, 128 k-points, bands at 1 k-point): 48 s on 16 vCPUs (AMD EPYC).", "Our DFT code, r²SCAN single point (8 atoms, 75 k-points): 9 s on 4 vCPUs (AMD EPYC).", "Our DFT code, HSE06 single point with band energies (8 atoms, 128 k-points, bands at 1 k-point): 62 s on 16 vCPUs (AMD EPYC).", "Our DFT code, r²SCAN single point with band energies (8 atoms, 128 k-points, bands at 4 k-points): 11 s on 4 vCPUs (AMD EPYC).", "Our DFT code, r²SCAN DFPT Γ-point phonons, permittivity and Born charges with their ground state (8 atoms, 144 k-points, 9×9×9 k-mesh for the density and further k-points of its own for the field's response): 47 s on 16 vCPUs (AMD EPYC).", "pydefect, finite-size charge corrections, 24 runs: 2 to 3 s each on 4 vCPUs (AMD EPYC), summing to 52 s.", "Its runs, timed or not, include those on the perfect crystal, and the semilocal search for the defect's structures."]}}